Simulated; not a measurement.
{"formula": "MgCr2HfS6", "space_group": "R3", "property": "relaxed structure and formation energy", "method": {"name": "r²SCAN", "program": "dft", "known_error": "On compounds other than oxides and halides in our tests, it missed measured formation enthalpies by 0.06 eV per atom and volumes by 1.6% on average. Its competing phases and elements may have used any of our builds. Put on one zero, their energies agreed within 0.13 meV per atom in nine of ten, but about one magnetic run in fifty ended in another state."}, "notes": ["A learned potential took the relaxation's first steps, and DFT finished it. No distortion of lower symmetry was looked for, except any that an order of spins or orbitals brings, so the crystal may be unstable against one.", "The values with spin–orbit coupling rest on a further run, with no atom moved and the spins started along c. All the others leave it out.", "The hull is built from a list of measured and predicted phases of these elements, in the same method. Most of those were relaxed by a learned potential and then loosely by DFT, which in a few left the potential's cell as it was.", "In our tests the cohesive energies of 22 transition metals missed by 0.4 eV per atom on average, and a compound carries its elements' errors in proportion.", "A label such as Cr1 counts that element's sites, in the structure's order.", "Our list of phases has no other structure of this formula, so none was compared.", "r²SCAN can choose the wrong magnetic order, or give one to a crystal that really has none."], "caution": "Some of these results are doubtful; see the notes after them.", "values": {"formation_energy_eV_per_atom": -1.324, "energy_above_hull_meV_per_atom": 91, "cohesive_energy_eV_per_atom": 4.6, "band_gap_eV": 0.99, "gap_is_direct": false, "least_direct_gap_eV": 1.11, "density_g_per_cm3": 4.39, "volume_Å3_per_atom": 18.86, "magnetic_order": "ferromagnetic", "kind_of_order_is_decided_in_this_method": true, "net_moment_μB_per_formula_unit": 6.0, "formation_energy_with_spin_orbit_eV_per_atom": -1.323, "band_gap_with_spin_orbit_eV": 0.98, "dimensions_of_bonding": 3, "is_polar": true, "nearest_neighbours_Å": {"Cr–S": 2.41, "Hf–S": 2.5, "Mg–S": 2.5}, "neighbours": {"Mg": "6 S (3 at 2.50 and 3 at 2.60 Å) [MgS₆ octahedron, angles 81 to 103°]", "Cr1": "6 S (3 at 2.41 and 3 at 2.48 Å) [CrS₆ octahedron, angles 85 to 95°]", "Cr2": "6 S (3 at 2.42 and 3 at 2.47 Å) [CrS₆ octahedron, angles 85 to 95°]", "Hf": "6 S (3 at 2.50 and 3 at 2.55 Å) [HfS₆ octahedron, angles 82 to 100°]", "S1": "2 Cr at 2.42 and 2.48 Å, 1 Hf at 2.50 Å and 1 Mg at 2.60 Å", "S2": "2 Cr at 2.41 and 2.47 Å, 1 Mg at 2.50 Å and 1 Hf at 2.55 Å"}, "shortest_distances_of_other_pairs_Å": {"Cr–Hf": 3.22, "Mg–Cr": 3.28}, "lowest_mixture_of_other_formulas": [{"formula": "MgCr2S4", "space_group": "Fd-3m", "share_of_atoms": 0.7, "formation_energy_eV_per_atom": -1.248, "structure_is_from": "the Materials Project"}, {"formula": "HfS2", "space_group": "P-3m1", "share_of_atoms": 0.3, "formation_energy_eV_per_atom": -1.804, "structure_is_from": "the Materials Project"}], "energy_above_that_mixture_meV_per_atom": 91}, "structure": {"cell": {"a": 6.219, "c": 16.893}, "sites": [["Mg", "3a", 0, 0, 0], ["Cr", "3a", 0, 0, 0.1939], ["Cr", "3a", 0, 0, 0.6942], ["Hf", "3a", 0, 0, 0.5038], ["S", "9b", 0.0306, 0.3469, 0.7689], ["S", "9b", 0.0358, 0.6895, 0.2691]], "relaxed_in": "r²SCAN", "before_relaxation": {"source": "a calculated one from the Alexandria database", "space_group": "R3", "cell": {"a": 6.219, "c": 16.907}, "sites": [["Mg", "3a", 0, 0, 0], ["Cr", "3a", 0, 0, 0.1929], ["Cr", "3a", 0, 0, 0.6932], ["Hf", "3a", 0, 0, 0.5041], ["S", "9b", 0.0303, 0.3447, 0.7684], ["S", "9b", 0.0355, 0.6912, 0.2686]]}}, "notes_on_the_results": {"notes": ["Through its 6 S, Mg shares a face with 1 Cr, edges with 3 Cr, and corners with 3 Cr and 6 Hf. Through its 6 S, Cr1 shares a face with 1 Mg, edges with 3 Hf, and corners with 3 Mg and 6 Cr (Cr–S–Cr 137 to 138°). Through its 6 S, Cr2 shares a face with 1 Hf, edges with 3 Mg, and corners with 6 Cr (Cr–S–Cr 137 to 138°) and 3 Hf. Through its 6 S, Hf shares a face with 1 Cr, edges with 3 Cr, and corners with 6 Mg and 3 Cr.", "The formation energy is relative to hcp Mg, antiferromagnetic bcc Cr, hcp Hf and orthorhombic S₈.", "The band gap is indirect, from Γ to the zone-boundary point k = (0, 0.5, 1). Both edges of the gap belong to the majority spin. The least direct gap within one spin lies at the zone-boundary point k = (0, 0.5, 1). Here k is in the reciprocal axes of the conventional cell.", "Without a U, the gap in r²SCAN of a compound with moments on an open d shell can be several times too narrow."]}, "run_times": {"relaxation_and_ground_state": ["The learned potential PET-OMat, first guess at the structure, which DFT may not use (10 atoms): 11 s on 4 vCPUs (AMD EPYC).", "r²SCAN single point, 7 runs: from 6 s (10 atoms, 50 k-points, light settings) to 15 s (20 atoms, 25 k-points, spin-polarised, light settings) on 4 vCPUs (AMD EPYC), summing to 71 s.", "r²SCAN single point, 9 runs (spin-polarised): from 10 s (20 atoms, 32 k-points, light settings) to 90 s (40 atoms, 64 k-points) on 16 vCPUs, summing to 3.6 min.", "r²SCAN relaxation, 2 runs (10 atoms, spin-polarised): 9 s (100 k-points, 2 steps) and 12 s (4×4×4 k-mesh, 6 steps) on 16 vCPUs (AMD EPYC).", "r²SCAN single point with band energies, 2 runs (10 atoms, 256 k-points, spin-polarised): 17 s (bands at 26 k-points) and 28 s (bands at 145 k-points) on 16 vCPUs (AMD EPYC).", "r²SCAN single point with band energies (10 atoms, 4×4×4 k-mesh, bands at 14 k-points, spin-polarised): 14 s on 4 vCPUs (AMD EPYC).", "r²SCAN+SOC single point with band energies (10 atoms, 4×4×4 k-mesh, bands at 14 k-points): 18 s on 16 vCPUs (Intel Xeon).", "Together these used 87 vCPU-minutes."]}}